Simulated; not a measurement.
{"formula": "CoIrAl2", "space_group": "Fm-3m", "property": "plasma frequency and Fermi velocity", "method": {"name": "r²SCAN", "program": "The DFT code and BoltzTraP2 26.3.1", "known_error": "In our tests on 28 metals, its plasma frequencies missed the measured ones by 13% in the median and were mostly too high, most of all in the magnets Fe and FeSn, at 1.7 and 2.6 times the measured."}, "notes": ["BoltzTraP2 interpolated the bands from 468 irreducible k-points. The sums over the Fermi surface are at 300 K, without spin–orbit coupling. The plasma frequency is Drude's, unscreened. All electrons are taken to have one mean free path λ, which isn't calculated. Correlations that make electrons heavier are left out.", "These are the figures of the magnetic order that is given, and can change much with that order.", "The remaining notes are on the crystal's structure and ground state.", "r²SCAN can give a metal moments that are too large, or that the real one lacks, and can choose the wrong order."], "structure": {"cell": {"a": 5.865}, "sites": [["Co", "4a", 0, 0, 0], ["Ir", "4b", 0.5, 0.5, 0.5], ["Al", "8c", 0.25, 0.25, 0.25]], "relaxed_in": "r²SCAN", "starting_structure": "a calculated one from the Materials Project"}, "values": {"plasma_frequency_eV": 4.42, "rms_fermi_velocity_1e5_m_per_s": 6.43, "resistivity_times_mean_free_path_1e-16_ohm_m2": 17.2}, "ground_state": {"method": "r²SCAN", "program": "dft", "energy_above_hull_meV_per_atom": 0, "magnetic_order": "antiferromagnetic"}, "notes_on_the_results": {"notes": ["On their own k-mesh, these sums have 0.23 states per eV and atom at the Fermi level."]}, "run_times": {"this_property": ["r²SCAN single point with band energies, 5 runs (8 atoms, 2,048 k-points, spin-polarised): from 11 s (bands at 84 k-points) to 20 s (bands at 320 k-points) on 16 vCPUs, summing to 74 s.", "BoltzTraP2, band interpolation and Boltzmann transport, 3 runs (8 atoms, 10 bands): from 10 s (84 irreducible k-points) to 17 s (468 irreducible k-points) on 4 vCPUs (Intel Xeon), summing to 39 s.", "Together these used 22 vCPU-minutes."]}}